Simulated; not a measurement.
{"formula": "Rb2BaMo2O8", "space_group": "R-3m", "property": "Seebeck coefficient against doping and temperature", "of": {"carriers": "electrons"}, "method": {"name": "Boltzmann equation at a constant relaxation time, on r²SCAN's bands with spin–orbit coupling", "program": "The DFT code and BoltzTraP2 26.3.1", "known_error": "In our only tests with gaps over 1 eV in r²SCAN, on three oxides and TiCoSb, whose gaps reach 2.2 eV, it fell short of all 14 measured coefficients, typically by a third."}, "notes": ["BoltzTraP2 interpolated the bands from 45 k-points that symmetry leaves distinct, and misses further points near the edges by about 2 meV.", "Each mass is that of one parabolic band with as many electrons and the same conductivity or Seebeck coefficient.", "The values without an axis are for grains of all orientations side by side.", "While one sign of carrier conducts, the coefficient depends on how the relaxation time changes with energy, and not on its length. The second set of values has scattering in proportion to the density of states, which in doped crystals missed measurements by more, nearly always falling short, and sometimes had the wrong sign.", "Doping only moves the Fermi level in the static crystal's bands, which is crude at 10²¹ per cm³. Phonon drag and polarons are left out, and whether the crystal can be so doped or so heated isn't calculated.", "The remaining notes are on the crystal's structure and ground state.", "In a wide-gap oxide of Ti, V, Nb, Ta, Mo or W, the gap in r²SCAN is typically 0 to 15% below the measured edge of absorption, by our tests."], "caution": "Some of these results are doubtful; see the notes after them.", "structure": {"cell": {"a": 6.072, "c": 22.213}, "sites": [["Rb", "6c", 0, 0, 0.1965], ["Ba", "3a", 0, 0, 0], ["Mo", "6c", 0, 0, 0.4013], ["O", "6c", 0, 0, 0.3221], ["O", "18h", 0.1597, 0.8403, 0.5733]], "relaxed_in": "r²SCAN", "starting_structure": "a calculated one from the Materials Cloud three-dimensional crystals database, as copied in the data set Massive Atomic Diversity"}, "values": {"net_doping_per_cm3": [1e+18, 1e+19, 1e+20, 1e+21], "seebeck_coefficient_microvolt_per_K": {"300 K": [-707, -508, -312, -127], "600 K": [-784, -586, -388, -193], "900 K": [-828, -630, -431, -234]}, "seebeck_coefficient_with_scattering_by_density_of_states_microvolt_per_K": {"300 K": [-645, -447, -251, -71], "600 K": [-733, -535, -337, -143], "900 K": [-783, -585, -387, -190]}, "seebeck_coefficient_by_axis_microvolt_per_K": {"a": {"300 K": [-705, -507, -310, -126], "600 K": [-788, -590, -392, -198], "900 K": [-834, -636, -438, -242]}, "c": {"300 K": [-710, -511, -315, -128], "600 K": [-776, -577, -379, -182], "900 K": [-811, -613, -414, -215]}}, "conductivity_over_relaxation_time_1e18_per_ohm_m_s": {"300 K": [0.0079, 0.079, 0.77, 6.3], "600 K": [0.0043, 0.043, 0.42, 3.7], "900 K": [0.0027, 0.027, 0.27, 2.5]}, "conductivity_over_relaxation_time_by_axis_1e18_per_ohm_m_s": {"a": {"300 K": [0.0082, 0.082, 0.8, 6.5], "600 K": [0.0045, 0.045, 0.44, 3.9], "900 K": [0.0029, 0.029, 0.29, 2.7]}, "c": {"300 K": [0.0072, 0.072, 0.71, 5.9], "600 K": [0.0039, 0.039, 0.38, 3.3], "900 K": [0.0023, 0.023, 0.23, 2.1]}}, "fermi_level_above_the_conduction_band_bottom_eV": {"300 K": [-0.15, -0.1, -0.03, 0.04], "600 K": [-0.38, -0.26, -0.14, -0.01], "900 K": [-0.62, -0.44, -0.26, -0.08]}, "conductivity_mass_in_electron_masses": {"300 K": [3.6, 3.6, 3.7, 4.5], "600 K": [6.6, 6.6, 6.7, 7.6], "900 K": [10, 10, 10, 11]}, "seebeck_mass_in_electron_masses": {"300 K": [5.2, 5.2, 5.2, 4.8], "600 K": [4.8, 4.8, 4.7, 4.5], "900 K": [4.4, 4.4, 4.4, 4.3]}, "highest_power_factor_over_relaxation_time_1e10_W_per_m_K2_s": {"300 K": 11, "600 K": 14, "900 K": 14}, "doping_at_that_power_factor_per_cm3": {"300 K": 5e+20, "600 K": 1e+21, "900 K": 1e+21}, "seebeck_coefficient_at_that_power_factor_microvolt_per_K": {"300 K": -177, "600 K": -193, "900 K": -234}, "gap_of_these_bands_eV": 4.94}, "ground_state": {"method": "r²SCAN", "program": "dft", "energy_above_hull_meV_per_atom": 0, "magnetic_order": "none"}, "notes_on_the_results": {"notes": ["The bands have a gap of 4.94 eV, against a gap of 4.94 eV without spin–orbit coupling.", "Within 0.3 eV of their bottom, the conduction bands have minima at the zone-boundary point k = (0.5, 0, 0.5) (3 valleys), at the zone-boundary point k = (0, 0, 1.5) (one valley, shared by 2 bands, 0.17 eV higher), at the zone-boundary point k = (0, 0, 1.5) (one valley, 0.20 eV higher) and at a point near k = (0.29, 0.29, 1.5) (6 valleys, 0.27 eV higher). Here k is in the reciprocal axes of the conventional cell. Valleys with a barrier of under 15 meV between them count as one.", "The highest power factor is sought among the dopings of 10¹⁷ to 10²¹ per cm³ that give the coefficient the carriers' own sign, and leave the Fermi level within 0.5 eV of the gap. At 600 and 900 K it is still rising at one of those limits."]}, "run_times": {"this_property": ["r²SCAN+SOC single point with band energies, 2 runs (13 atoms, 49 k-points): 12 s (bands at 28 k-points) and 19 s (bands at 57 k-points) on 16 vCPUs (Intel Xeon).", "BoltzTraP2, band interpolation and Boltzmann transport (13 atoms, 17 bands, 45 irreducible k-points): 6 s on 4 vCPUs (Intel Xeon).", "BoltzTraP2, band interpolation and search for valleys (13 atoms, 17 bands, 45 irreducible k-points): 3 s on 4 vCPUs (Intel Xeon).", "Together these used 8.9 vCPU-minutes."]}}